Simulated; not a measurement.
{"formula": "Ca2Au3Zn", "space_group": "Pmm2", "property": "orbital make-up of the electronic states", "method": {"name": "r²SCAN, with Löwdin's projections of the states", "program": "our DFT code", "known_error": "In our tests on 61 crystals, our DFT code and VASP agreed within 0.05 eV on a centre and 1 point on a share nine times in ten, but another choice of orbitals often changes a share by 10 to 60% of itself, and typically moves a centre by 0.1 eV, or by 0.3 for an early metal's d and 0.7 for a metal's p."}, "notes": ["Our DFT code projects the states on free atoms' orbitals, made orthogonal by Löwdin's method, and our own script averages over energy, so counts and shares are approximate.", "A shell's centre is the mean energy of the middle 80% of its filled states, over all its element's atoms, and its marks are the means around their 10% and 90% points. Its count includes its share of the bonds, so a formally empty shell has one too.", "In our tests against measurement (in arXiv:1505.05245 and arXiv:2007.11150), r²SCAN put the d states of Zn and Cd 1.6 to 3.2 eV too high.", "Energies are from the Fermi level, and states are counted down to −12 eV, or −17 for Zn 3d. A shell may have gaps between its marks, so its centre is a mean and needn't be a level. Weight in a distant band can pull a mark far out, and the centre too.", "Densities of states are of both spins, and are converged to about 5%, except beside narrow peaks and in dips. Those at the Fermi level are averaged over about 0.1 eV, so beside a steep edge they take in its tail.", "The empty d shell of Ca is projected on for the shares, and not for the counts.", "The d shell of Ca is wide enough to take in part of the neighbours' states, so its weight at the Fermi level can be too high.", "These states are calculated without spin–orbit coupling, which would split Au 5d."], "caution": "Some of these results are doubtful; see the notes after them.", "structure": {"cell": {"a": 3.685, "b": 4.536, "c": 8.017}, "sites": [["Ca", "1a", 0, 0, 0], ["Ca", "1b", 0, 0.5, 0.4774], ["Au", "1c", 0.5, 0, 0.3307], ["Au", "1c", 0.5, 0, 0.674], ["Au", "1d", 0.5, 0.5, 0.1326], ["Zn", "1d", 0.5, 0.5, 0.8152]], "relaxed_in": "r²SCAN", "starting_structure": "a calculated one from the Alexandria database"}, "values": {"filled_shells": {"Au 5d": {"electrons_per_atom": 9.8, "centre_eV": -4.68, "lower_mark_eV": -5.9, "upper_mark_eV": -3.5}, "Zn 3d": {"electrons_per_atom": 10.0, "centre_eV": -7.57, "lower_mark_eV": -7.8, "upper_mark_eV": -6.9}}, "states_at_the_fermi_level_per_eV_per_atom": 0.46, "mean_states_per_eV_per_atom_in_ranges_from_the_fermi_level": {"−1.5 to 0 eV": 0.28, "−0.3 to 0 eV": 0.39, "0 to 0.3 eV": 0.55, "0 to 1.5 eV": 0.51}, "shares_at_the_fermi_level_percent": {"Ca 3d": 29, "Au 5d": 5, "the rest": 65}, "states_at_the_fermi_level_per_eV_per_atom_of_its_element": {"Ca 3d": 0.4, "Au 5d": 0.049, "Zn 3d": 0.005}}, "ground_state": {"method": "r²SCAN", "program": "our DFT code", "energy_above_hull_meV_per_atom": 23, "magnetic_order": "none"}, "notes_on_the_results": {"notes": ["Within 1.5 eV of the Fermi level the density of states, per eV and atom and averaged over about 0.1 eV, is highest (0.57) at +0.20 eV. Within 1.5 eV of the Fermi level it is lowest (0.22) at −0.75 eV.", "The rest of the states lies in shells that aren't named, such as most elements' outer s, or in no orbital, as between the atoms. At the Fermi level it is so large that the named shells are a poor description. Most metals' empty p shells aren't projected on, so their neighbours' counts and shares take in part of that weight.", "The remaining notes are on the crystal's structure and ground state.", "The crystal lies 23 meV per atom above another structure of this formula, one from OQMD in space group Cm."]}, "run_times": {"this_property": ["Our DFT code, r²SCAN single point with density of states, 2 runs (6 atoms, 400 k-points, 2,160-point k-mesh for the density of states): 29 to 40 s each on 16 vCPUs.", "Of these, the runs added for the analysis of the shells (methods run: r²SCAN) used 7.7 vCPU-minutes.", "Of these, the runs added for the analysis of the Fermi level (methods run: r²SCAN) used 11 vCPU-minutes.", "A calculation may also rest on runs that weren't added for it."]}}